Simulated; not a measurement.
{"formula": "MnZn4Po5", "space_group": "I-4", "property": "electric field gradients and quadrupole couplings", "method": {"name": "r²SCAN+rVV10", "program": "dft", "known_error": "In our tests on 74 crystals, none a known magnet or with a U, 83 quadrupole couplings lay typically 10% from the measured ones, but small ones can be far off, and in four salts with nearly degenerate d orbitals Fe's Mössbauer splittings were mostly 1.6 to 3 times too large."}, "notes": ["The gradients are for atoms at rest. Vzz is the tensor's principal value of largest size. A coupling is the size of eQVzz/h, for the isotope's tabulated quadrupole moment Q (Stone, IAEA, INDC(NDS)-0833, 2021). A site's number counts its element's sites in the structure's order.", "Spin–orbit coupling is left out, which can move the gradients at and beside Po. In our tests it moved some heavy elements' by next to nothing, and Bi's in Bi₂Se₃ by over half.", "We haven't compared a gradient at Po1 and Po2 with measurement, so the known error doesn't cover it.", "The gradients are those of the magnetic state, whose order, uneven filling of the orbitals or slight distortion can give a site a gradient or an asymmetry that the structure's symmetry forbids. Where it makes a site's atoms differ, the largest is given. An NQR line leaves out the hyperfine field of that order, which would split it.", "The remaining notes are on the crystal's structure and ground state.", "Nearly all the compounds of Po from which the hull is built are copies of like elements' compounds, so a missing competing phase is likelier than usual.", "Without spin–orbit coupling, the gap in r²SCAN+rVV10 of a compound of Pb, Bi or Po can be far wider than the real one, as it is in PbTe and Bi₂Te₃.", "With spin–orbit coupling a gap in r²SCAN+rVV10 is usually too narrow, so it needn't be nearer the real one than the gap without.", "r²SCAN+rVV10 can choose the wrong magnetic order, or give one to a crystal that really has none."], "values": {"sites": {"Mn": {"Vzz_1e21_V_per_m2": -0.135, "asymmetry": 0.0, "Vzz_axis": "along c", "isotope": "55Mn", "quadrupole_coupling_size_MHz": 1.07, "highest_NQR_line_MHz": 0.322}, "Zn": {"Vzz_1e21_V_per_m2": -0.26, "asymmetry": 0.51, "isotope": "67Zn", "quadrupole_coupling_size_MHz": 0.759, "highest_NQR_line_MHz": 0.218}, "Po1": {"Vzz_1e21_V_per_m2": 0.24, "asymmetry": 0.0}, "Po2": {"Vzz_1e21_V_per_m2": -21.1, "asymmetry": 0.08}}}, "structure": {"cell": {"a": 10.001, "c": 6.332}, "sites": [["Mn", "2a", 0, 0, 0], ["Zn", "8g", 0.1001, 0.3022, 0.5007], ["Po", "2c", 0, 0.5, 0.25], ["Po", "8g", 0.1023, 0.7967, 0.7428]], "relaxed_in": "r²SCAN+rVV10", "starting_structure": "a guess, made by putting other elements into another crystal's structure, with its cell estimated from like compounds, by learned potentials and a fit to DFT's volumes"}, "ground_state": {"method": "r²SCAN+rVV10", "program": "dft", "energy_above_hull_meV_per_atom": 14, "magnetic_order": "antiferromagnetic"}, "notes_on_the_results": {"notes": ["By Löwdin's projections, Mn's d orbitals hold 5.36 electrons, and dxy + dx²−y² − (dxz + dyz)/2 − dz² is 0.00, with z along the axis of Vzz. These counts move charge from anions to cations, so they compare only between sites with like neighbours, and to about 0.03 electron. A positive imbalance makes Vzz more positive, but uneven p orbitals, which aren't counted, often outweigh it."]}, "run_times": {"this_property": ["r²SCAN+rVV10 single point with electric field gradients (20 atoms, 80 k-points, spin-polarised): 91 s on 16 vCPUs (Intel Xeon).", "r²SCAN+rVV10 single point (20 atoms, 80 k-points, spin-polarised): 1.7 min on 16 vCPUs (Intel Xeon).", "Together these used 52 vCPU-minutes."]}}